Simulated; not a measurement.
{"case": "Al in place of Si at the interface of CoSi₂(001) on Si(001), sevenfold", "method": "The results below are calculated by density functional theory, and not measured. Each follows the name of its functional. The learned potential PET-MAD relaxed 227 starting structures. From its lowest and displacements of the best, r²SCAN in our DFT code (PAW, 500 eV, Gaussian smearing of 0.1 eV) relaxed 19 to 0.02 eV/Å on a shifted 3×3 k-mesh, and gave the listed sites' values on 6×6. The slab has a dipole correction. Its two ends are held, at the distance that PET-MAD's relaxation or else the clean cell gave, unless r²SCAN's stress across it was over 0.3 GPa and so reset that. HSE06, also in our DFT code, ran on the whole cell at r²SCAN's structures. Its value is its difference from r²SCAN on 4×4, added to r²SCAN's. Taking that on 3×3 instead moves the energies and shifts that are given by up to 0.05 eV. For 6 of HSE06's sites our DFT code warned that a state with a gap or unpaired electrons might lie lower, which wasn't pursued. Band edges are the bulk crystal's in the same functional, placed in the cell by the potential at its atoms. For the lower density, only each region's lowest site, and any undistorted rival of a distorted one, were relaxed again by r²SCAN in a wider cell, with spin where they had it and values on 3×3. The meshes leave a change of under about 0.03 eV between the densities unresolved. A site has spin only where a moment is given. Nothing has spin–orbit coupling.", "check_against_measurements": "This method failed its check against measurements: r²SCAN missed 14 segregation and partition energies at silicides and germanides by 0.46 eV (root mean square), against 0.28 eV for guessing zero, though nearly all of those rest on one study each and about half weren't at equilibrium. Its shifts at the lowest site missed 22 measured changes in the effective barrier, mostly at unknown densities of dopant, by 0.26 eV, against 0.29 eV for guessing no change, and had the right sign for only 11 of the 15 that were 0.1 eV or more. No measurement tested the segregation energy from the semiconductor's interior, which site is lowest, the barriers themselves, or any value in HSE06 or at the lower density.", "numerical_checks": "In 24 cases at contacts, r²SCAN single points in VASP came within 0.08 eV of our DFT code's for one segregation energy each and any shift, and a finer k-mesh moved those by up to 0.04 eV. A longer search found no lower site for that energy but for a form of Se in Si that only a dense sheet can take. A slab thinner by a fifth moved four dopants' energies at one contact by up to 0.07 eV from the semiconductor's interior and 0.13 eV from the metal's.", "limits": "This is one ordered interface at 0 K, with one dopant atom in each cell. It has no steps, dislocations, vacancies, clusters or second phases, which can dominate a real sample, and nothing tests whether so much of the dopant would dissolve.", "interface": "Calculated figures here are r²SCAN's, unless another method is named. CoSi₂ (fluorite type, space group Fm-3m, with a = 5.32 Å before straining) is laid with its (001) face on Si(001), and its [1 0 0] direction along the semiconductor's [1 0 0]. The semiconductor has r²SCAN's own lattice, and the contact is strained to fit it, by +2.4% both along that direction and across it. That leaves it under a mean tension of 3.8 GPa, which a relaxed film lacks. That stress lowers a dopant's energy inside the contact by about 0.12 eV for each 5 Å³ that it adds, and does the opposite for one that shrinks the crystal. The Si ends in a plane of 4 Si, with 2 bonds between those atoms. The next plane has 4 Co, and the one over it 8 Si. The bonds from the semiconductor to the contact, up to 1.2 times the sum of the covalent radii, are 12 Si–Co of 2.31 to 2.33 Å and 4 Si–Si of 2.48 Å. Each Co atom at the interface has seven Si neighbours. The slab has 30 Å of the semiconductor under 14 Å of the contact. The contact's far face is held on the strained crystal's sites, and is bare. Hydrogen closes every bond of the semiconductor's far face. The learned potential PET-MAD searched over where each crystal ends and how the two lie, with single atoms of Co and Si added or removed, and r²SCAN relaxed 10 of its lowest structures. This one was picked for its whole plane of sevenfold Co, and lay about 0.1 J/m² over the lowest. Short anneals with that potential then found no lower arrangement of the same atoms. The search may have missed a lower structure, and kept only abrupt ones, so any mixing or further reaction of the two crystals is left out. The structure wasn't compared with a measured one.", "definitions": "The segregation energy is that of the cell with Al on the lowest site found at the interface, less that with it on the lowest found in one side's interior, both in place of Si. It is negative where the dopant prefers the interface, which reaches from about 3.8 Å under the boundary to 3.8 Å over it. The boundary is the height at which Si, below, meets CoSi₂. The energies in sites count from that lowest site at the interface. Every cell is neutral and has one dopant, so in an interior too the dopants form a sheet. Its carriers can pass to the other side, 1 to 2 nm away, so that reference isn't a bulk crystal's at a set Fermi level. The shift is the doped cell's barrier for electrons less the clean cell's, from the electrostatic potential at the deep atoms of each side, so that it includes any band bending in the first 1 to 2 nm. The barrier for holes changes by as much the other way. A barrier lies between the Fermi level and a band edge of bulk Si, and is negative where the Fermi level is in that band. Al was also tried in place of Co or as an interstitial, with DFT only where the potential put that near the lowest. Sites that replace different atoms are compared at the chemical potentials that the crystals Si and CoSi₂ set.", "warnings": ["In r²SCAN the fit leaves CoSi₂ under a mean tension of 3.8 GPa, which can move a misfitting dopant's energy there by tenths of an eV from a relaxed film's.", "Some of these results are doubtful; see the notes after them."], "dopant_density_in_1e14_per_cm2": 1.69, "segregation_energy_eV": {"from the interior of Si": {"r2SCAN": -1.11, "HSE06": -1.34}, "from the interior of CoSi₂": {"r2SCAN": -0.18, "HSE06": -0.23}}, "electron_barrier_shift_eV": {"r2SCAN": 0.02, "HSE06": 0.04}, "lowest_site_at_the_interface": {"relaxed_in": "r2SCAN", "place": "the second atomic layer of CoSi₂", "sort": "in place of Si", "height_over_the_boundary_A": 1.7, "neighbours": "4 Co at 2.41 to 2.43 Å and 5 Si at 2.68 to 2.71 Å", "replaces_atom": 110}, "partition_energy_eV": {"inside CoSi₂ less inside Si": {"r2SCAN": -0.94, "HSE06": -1.11}}, "barriers_eV": {"r2SCAN": {"clean": {"for electrons": 0.49, "for holes": 0.28}, "doped": {"for electrons": 0.51, "for holes": 0.26}}, "HSE06": {"clean": {"for electrons": 0.68, "for holes": 0.47}, "doped": {"for electrons": 0.72, "for holes": 0.43}}}, "at_a_lower_density_in_r2SCAN": {"dopant_density_in_1e14_per_cm2": 0.84, "segregation_energy_eV": {"from the interior of Si": -1.01, "from the interior of CoSi₂": -0.14}, "electron_barrier_shift_eV": 0.02, "neighbours_at_the_interface": "4 Co at 2.41 to 2.42 Å and 5 Si at 2.65 to 2.71 Å"}, "over_all_sorts_of_site_in_r2SCAN": {"lowest_sort": {"at the interface": "as an interstitial", "inside Si": "in place of Si", "inside CoSi₂": "in place of Si"}, "segregation_energy_eV": {"from the interior of Si": -1.69, "from the interior of CoSi₂": -0.75}, "electron_barrier_shift_eV": -0.09}, "sites": [{"relaxed_in": "r2SCAN", "place": "the interior of Si", "sort": "in place of Si", "height_over_the_boundary_A": -16.8, "neighbours": "4 Si at 2.42 Å", "replaces_atom": 43, "counts_as_the_interface": false, "energy_eV": {"r2SCAN": 1.11, "HSE06": 1.34}, "raises_the_upper_ends_levels_against_the_lowers_by_eV": {"r2SCAN": -0.31}}, {"relaxed_in": "r2SCAN", "place": "the seventh atomic layer of Si", "sort": "in place of Si", "height_over_the_boundary_A": -8.6, "neighbours": "4 Si at 2.42 Å", "replaces_atom": 60, "counts_as_the_interface": false, "energy_eV": {"r2SCAN": 1.05}, "raises_the_upper_ends_levels_against_the_lowers_by_eV": {"r2SCAN": -0.26}}, {"relaxed_in": "r2SCAN", "place": "the third atomic layer of Si", "sort": "in place of Si", "height_over_the_boundary_A": -3.1, "neighbours": "4 Si at 2.41 to 2.42 Å", "replaces_atom": 90, "counts_as_the_interface": true, "energy_eV": {"r2SCAN": 0.69, "HSE06": 0.8}, "electron_barrier_shift_eV": {"r2SCAN": 0.28, "HSE06": 0.43}}, {"relaxed_in": "r2SCAN", "place": "the first atomic layer of Si", "sort": "in place of Si", "height_over_the_boundary_A": -0.5, "neighbours": "2 Co at 2.39 Å and 4 Si at 2.49 to 2.55 Å", "replaces_atom": 88, "counts_as_the_interface": true, "energy_eV": {"r2SCAN": 0.37}, "electron_barrier_shift_eV": {"r2SCAN": 0.04}}, {"relaxed_in": "r2SCAN", "place": "the interface", "sort": "as an interstitial", "height_over_the_boundary_A": 0.3, "neighbours": "6 Si at 2.58 to 2.80 Å and 5 Co at 2.62 to 2.78 Å", "counts_as_the_interface": true, "energy_eV": {"r2SCAN": -0.58, "HSE06": -0.71}, "electron_barrier_shift_eV": {"r2SCAN": -0.09, "HSE06": -0.11}}, {"relaxed_in": "r2SCAN", "place": "the second atomic layer of CoSi₂", "sort": "in place of Si", "height_over_the_boundary_A": 1.6, "neighbours": "4 Co at 2.43 to 2.47 Å and 1 Si at 2.74 Å", "replaces_atom": 103, "counts_as_the_interface": true, "energy_eV": {"r2SCAN": 0.04, "HSE06": 0.03}, "electron_barrier_shift_eV": {"r2SCAN": 0.0, "HSE06": 0.01}}, {"relaxed_in": "r2SCAN", "place": "the second atomic layer of CoSi₂", "sort": "in place of Si", "height_over_the_boundary_A": 1.7, "neighbours": "4 Co at 2.41 to 2.43 Å and 5 Si at 2.68 to 2.71 Å", "replaces_atom": 110, "counts_as_the_interface": true, "energy_eV": {"r2SCAN": 0.0, "HSE06": 0.0}, "electron_barrier_shift_eV": {"r2SCAN": 0.02, "HSE06": 0.04}}, {"relaxed_in": "r2SCAN", "place": "the second atomic layer of CoSi₂", "sort": "in place of Si", "height_over_the_boundary_A": 1.8, "neighbours": "4 Co at 2.36 to 2.41 Å and 2 Si at 2.51 to 2.60 Å", "replaces_atom": 102, "counts_as_the_interface": true, "energy_eV": {"r2SCAN": 0.24}, "electron_barrier_shift_eV": {"r2SCAN": 0.01}}, {"relaxed_in": "r2SCAN", "place": "the interior of CoSi₂", "sort": "in place of Si", "height_over_the_boundary_A": 9.6, "neighbours": "4 Co at 2.39 to 2.40 Å and 2 Si at 2.62 to 2.64 Å", "replaces_atom": 142, "counts_as_the_interface": false, "energy_eV": {"r2SCAN": 0.18, "HSE06": 0.23}}], "change_in_an_electrons_potential_energy": {"about": "In r²SCAN, with the dopant on that lowest site: the median over the other atoms in slices of 4 Å, against the deep atoms of Si.", "height_over_the_boundary_A": [-30, -26, -22, -18, -14, -10, -6, -2, 2, 6, 10, 14], "eV": [0.0, 0.0, 0.0, 0.0, 0.0, 0.0, 0.0, -0.01, 0.02, -0.01, -0.02, -0.02]}, "structures": {"about": "Cartesian positions in Å, both relaxed in r²SCAN. The doped one has the lowest site at the interface, and began from PET-MAD's relaxed structure. Atoms count from 1.", "cell": [[7.6993, 0.0, 0.0], [0.0, 7.6993, 0.0], [0.0, 0.0, 59.48]], "boundary_z": 38.18, "held_atoms": [1, 2, 9, 10, 17, 18, 25, 26, 33, 34, 35, 36, 37, 38, 39, 40, 146, 147, 148, 154, 155, 156, 162, 163, 164, 170, 171, 172], "clean": ["Si 1.599 5.771 7.873", "Si 1.946 7.696 9.159", "Si 3.868 3.846 10.517", "Si 3.832 5.771 11.877", "Si 5.757 1.921 13.237", "Si 5.760 3.846 14.598", "Si 7.685 7.695 15.959", "Si 7.686 1.921 17.321", "Si 1.598 1.921 7.873", "Si 1.947 3.846 9.159", "Si 3.867 7.696 10.517", "Si 3.832 1.921 11.877", "Si 5.757 5.771 13.238", "Si 5.760 7.696 14.598", "Si 7.686 3.845 15.959", "Si 7.686 5.770 17.320", "Si 5.449 5.771 7.873", "Si 5.796 7.695 9.159", "Si 0.018 3.846 10.518", "Si 7.681 5.771 11.877", "Si 1.907 1.921 13.237", "Si 1.911 3.846 14.598", "Si 3.836 7.695 15.959", "Si 3.837 1.921 17.321", "Si 5.449 1.921 7.873", "Si 5.797 3.846 9.158", "Si 0.018 7.695 10.518", "Si 7.681 1.921 11.877", "Si 1.907 5.771 13.238", "Si 1.911 7.696 14.598", "Si 3.836 3.845 15.959", "Si 3.837 5.770 17.320", "H 0.125 5.770 7.671", "H 2.165 5.771 6.500", "H 2.165 1.922 6.500", "H 0.125 1.922 7.671", "H 3.975 5.770 7.671", "H 6.015 5.771 6.500", "H 3.975 1.921 7.671", "H 6.015 1.921 6.500", "Si 1.912 5.770 18.681", "Si 1.913 7.694 20.043", "Si 3.838 3.846 21.404", "Si 3.840 5.770 22.767", "Si 5.765 1.920 24.123", "Si 5.766 3.842 25.487", "Si 7.691 7.698 26.848", "Si 7.692 1.920 28.217", "Si 1.918 5.770 29.559", "Si 1.920 7.683 30.931", "Si 3.845 3.857 32.292", "Si 1.912 1.920 18.682", "Si 1.913 3.846 20.042", "Si 3.838 7.694 21.404", "Si 3.840 1.920 22.763", "Si 5.765 5.770 24.129", "Si 5.766 7.697 25.487", "Si 7.691 3.841 26.848", "Si 7.692 5.770 28.201", "Si 1.918 1.920 29.581", "Si 1.920 3.857 30.931", "Si 3.845 7.683 32.292", "Si 5.762 5.770 18.681", "Si 5.763 7.694 20.043", "Si 7.688 3.846 21.404", "Si 7.689 5.770 22.767", "Si 1.915 1.920 24.123", "Si 1.916 3.842 25.487", "Si 3.841 7.699 26.848", "Si 3.843 1.920 28.217", "Si 5.768 5.770 29.559", "Si 5.769 7.682 30.931", "Si 7.694 3.857 32.292", "Si 5.762 1.921 18.682", "Si 5.763 3.846 20.043", "Si 7.688 7.694 21.404", "Si 7.689 1.920 22.763", "Si 1.915 5.770 24.128", "Si 1.916 7.697 25.487", "Si 3.842 3.841 26.848", "Si 3.843 5.770 28.201", "Si 5.768 1.920 29.581", "Si 5.769 3.857 30.931", "Si 7.694 7.683 32.292", "Si 3.846 5.770 33.680", "Si 5.771 1.920 34.978", "Si 5.773 3.821 36.381", "Si 7.698 0.709 37.637", "Si 3.846 1.920 33.625", "Si 5.771 5.770 35.058", "Si 5.773 0.019 36.381", "Si 7.698 3.131 37.637", "Si 7.696 5.770 33.680", "Si 1.921 1.920 34.978", "Si 1.923 3.821 36.381", "Si 3.848 0.709 37.637", "Si 7.696 1.920 33.625", "Si 1.921 5.770 35.058", "Si 1.923 0.019 36.381", "Si 3.848 3.131 37.637", "Co 5.773 3.785 38.724", "Si 7.698 3.821 40.020", "Si 5.776 5.769 39.961", "Co 3.849 1.920 41.366", "Si 5.774 1.919 42.620", "Si 3.850 3.871 42.597", "Co 1.926 7.679 43.889", "Co 5.773 0.054 38.724", "Si 7.698 0.018 40.020", "Si 5.774 1.920 40.096", "Co 3.851 5.769 41.255", "Si 5.775 5.769 42.556", "Si 3.850 7.667 42.597", "Co 1.926 3.858 43.888", "Co 1.924 3.786 38.724", "Si 3.849 3.821 40.020", "Si 1.926 5.769 39.961", "Co 7.699 1.919 41.366", "Si 1.925 1.919 42.620", "Si 7.700 3.871 42.597", "Co 5.775 7.679 43.889", "Co 1.924 0.054 38.724", "Si 3.849 0.018 40.020", "Si 1.925 1.920 40.096", "Co 7.700 5.769 41.256", "Si 1.926 5.769 42.556", "Si 7.700 7.667 42.597", "Co 5.775 3.858 43.888", "Si 3.850 -0.003 45.192", "Si 1.925 1.919 45.200", "Co 7.700 5.769 46.493", "Si 3.850 3.841 45.192", "Si 1.925 5.769 45.202", "Co 7.700 1.919 46.500", "Si 7.700 -0.003 45.192", "Si 5.775 1.919 45.200", "Co 3.850 5.769 46.493", "Si 7.700 3.841 45.192", "Si 5.775 5.769 45.202", "Co 3.850 1.919 46.500", "Si 1.925 5.768 47.794", "Si 7.699 7.688 47.800", "Co 5.775 3.844 49.102", "Si 7.699 3.842 50.396", "Si 5.774 5.768 50.394", "Co 3.849 1.918 51.686", "Si 5.774 1.919 52.980", "Si 3.849 3.843 52.980", "Si 1.925 1.919 47.794", "Si 7.699 3.849 47.800", "Co 5.775 7.693 49.102", "Si 7.699 7.694 50.396", "Si 5.774 1.919 50.393", "Co 3.849 5.768 51.686", "Si 5.774 5.768 52.980", "Si 3.849 7.693 52.980", "Si 5.775 5.768 47.794", "Si 3.850 7.688 47.800", "Co 1.925 3.844 49.102", "Si 3.850 3.842 50.396", "Si 1.924 5.768 50.394", "Co 0.000 1.918 51.686", "Si 1.924 1.919 52.980", "Si 0.000 3.843 52.980", "Si 5.775 1.919 47.795", "Si 3.850 3.849 47.800", "Co 1.925 7.693 49.102", "Si 3.850 7.694 50.396", "Si 1.924 1.919 50.393", "Co 0.000 5.768 51.686", "Si 1.924 5.768 52.980", "Si 0.000 7.693 52.980"], "doped": ["Si 1.599 5.771 7.802", "Si 1.946 7.696 9.088", "Si 3.868 3.846 10.448", "Si 3.832 5.770 11.810", "Si 5.757 1.920 13.171", "Si 5.760 3.845 14.534", "Si 7.685 7.694 15.896", "Si 7.686 1.920 17.259", "Si 1.598 1.921 7.803", "Si 1.947 3.846 9.088", "Si 3.867 7.695 10.448", "Si 3.832 1.921 11.810", "Si 5.757 5.770 13.172", "Si 5.760 7.695 14.534", "Si 7.685 3.844 15.896", "Si 7.686 5.769 17.258", "Si 5.449 5.771 7.802", "Si 5.796 7.695 9.088", "Si 0.018 3.846 10.449", "Si 7.682 5.770 11.810", "Si 1.907 1.920 13.171", "Si 1.910 3.845 14.534", "Si 3.836 7.694 15.896", "Si 3.836 1.920 17.259", "Si 5.449 1.921 7.802", "Si 5.797 3.846 9.088", "Si 0.017 7.695 10.449", "Si 7.681 1.921 11.810", "Si 1.907 5.770 13.172", "Si 1.911 7.695 14.534", "Si 3.836 3.844 15.896", "Si 3.836 5.769 17.258", "H 0.125 5.770 7.600", "H 2.165 5.771 6.429", "H 2.165 1.922 6.430", "H 0.125 1.922 7.600", "H 3.975 5.770 7.600", "H 6.015 5.771 6.429", "H 3.975 1.921 7.600", "H 6.015 1.921 6.429", "Si 1.912 5.769 18.621", "Si 1.912 7.694 19.984", "Si 3.837 3.845 21.346", "Si 3.837 5.769 22.710", "Si 5.763 1.919 24.069", "Si 5.763 3.842 25.433", "Si 7.688 7.697 26.797", "Si 7.687 1.920 28.166", "Si 1.915 5.769 29.512", "Si 1.916 7.687 30.880", "Si 3.837 3.853 32.247", "Si 1.912 1.920 18.621", "Si 1.912 3.845 19.984", "Si 3.837 7.693 21.346", "Si 3.838 1.919 22.707", "Si 5.763 5.769 24.073", "Si 5.763 7.696 25.433", "Si 7.688 3.842 26.797", "Si 7.689 5.769 28.153", "Si 1.915 1.920 29.526", "Si 1.916 3.852 30.880", "Si 3.837 7.686 32.247", "Si 5.761 5.769 18.621", "Si 5.762 7.693 19.984", "Si 7.687 3.845 21.346", "Si 7.688 5.769 22.711", "Si 1.913 1.920 24.070", "Si 1.914 3.842 25.435", "Si 3.840 7.697 26.797", "Si 3.842 1.920 28.166", "Si 5.765 5.770 29.513", "Si 5.766 7.682 30.888", "Si 7.694 3.853 32.246", "Si 5.761 1.920 18.622", "Si 5.762 3.845 19.984", "Si 7.687 7.693 21.347", "Si 7.688 1.920 22.707", "Si 1.913 5.769 24.075", "Si 1.914 7.697 25.435", "Si 3.840 3.841 26.797", "Si 3.840 5.769 28.153", "Si 5.765 1.920 29.536", "Si 5.765 3.857 30.888", "Si 7.695 7.686 32.246", "Si 3.827 5.770 33.630", "Si 5.767 1.920 34.947", "Si 5.770 3.843 36.323", "Si 7.670 0.700 37.628", "Si 3.841 1.920 33.588", "Si 5.768 5.769 34.978", "Si 5.769 -0.004 36.323", "Si 7.671 3.137 37.629", "Si 7.707 5.769 33.629", "Si 1.917 1.920 34.944", "Si 1.919 3.810 36.358", "Si 3.867 0.701 37.627", "Si 7.692 1.920 33.587", "Si 1.917 5.769 35.038", "Si 1.919 0.029 36.357", "Si 3.868 3.137 37.627", "Co 5.769 3.961 38.623", "Si 7.684 3.838 39.997", "Si 5.772 5.767 39.992", "Co 3.819 1.918 41.346", "Si 5.772 1.918 42.581", "Si 3.849 3.857 42.586", "Co 1.922 7.683 43.885", "Co 5.768 -0.126 38.622", "Si 7.683 -0.002 39.997", "Al 5.771 1.918 39.906", "Co 3.837 5.767 41.274", "Si 5.771 5.767 42.567", "Si 3.848 7.679 42.586", "Co 1.923 3.853 43.885", "Co 1.920 3.791 38.693", "Si 3.856 3.837 39.997", "Si 1.921 5.768 39.936", "Co 7.724 1.918 41.345", "Si 1.921 1.918 42.611", "Si 7.695 3.856 42.586", "Co 5.772 7.683 43.882", "Co 1.919 0.046 38.693", "Si 3.855 -0.001 39.997", "Si 1.922 1.918 40.042", "Co 7.705 5.768 41.276", "Si 1.922 5.768 42.566", "Si 7.695 7.679 42.586", "Co 5.772 3.852 43.882", "Si 3.848 -0.003 45.187", "Si 1.923 1.918 45.201", "Co 7.697 5.767 46.487", "Si 3.848 3.839 45.186", "Si 1.923 5.768 45.198", "Co 7.697 1.918 46.496", "Si 7.696 -0.003 45.186", "Si 5.772 1.918 45.192", "Co 3.848 5.767 46.487", "Si 7.696 3.839 45.186", "Si 5.772 5.767 45.197", "Co 3.848 1.918 46.496", "Si 1.923 5.768 47.789", "Si 7.696 7.688 47.789", "Co 5.773 3.844 49.101", "Si 7.698 3.841 50.397", "Si 5.774 5.768 50.390", "Co 3.849 1.918 51.686", "Si 5.774 1.919 52.980", "Si 3.850 3.843 52.980", "Si 1.923 1.918 47.788", "Si 7.696 3.847 47.789", "Co 5.773 7.691 49.101", "Si 7.698 7.695 50.397", "Si 5.774 1.918 50.388", "Co 3.849 5.768 51.686", "Si 5.774 5.768 52.980", "Si 3.850 7.693 52.980", "Si 5.773 5.768 47.790", "Si 3.850 7.688 47.789", "Co 1.924 3.845 49.100", "Si 3.849 3.841 50.397", "Si 1.924 5.768 50.389", "Co 0.000 1.918 51.686", "Si 1.924 1.919 52.980", "Si 0.000 3.843 52.980", "Si 5.773 1.918 47.788", "Si 3.850 3.847 47.789", "Co 1.924 7.691 49.100", "Si 3.849 7.695 50.397", "Si 1.924 1.918 50.388", "Co 0.000 5.768 51.686", "Si 1.924 5.768 52.980", "Si 0.000 7.693 52.980"]}, "notes_on_the_results": {"warnings": ["At the interface r²SCAN puts Al 0.58 eV lower as an interstitial, so the main values aren't those of its lowest site.", "On some of the other sites r²SCAN's Fermi level reaches a band edge, which limits their shifts."]}, "run_times": ["r²SCAN relaxation in our DFT code, 25 runs (172 to 344 atoms): 123 to 493 s each on 16 vCPUs (AMD EPYC).", "search of the dopant's sites with the learned potential PET-MAD (172 atoms): 588 s on 16 vCPUs (Intel Xeon).", "r²SCAN single point in our DFT code, 33 runs (2 to 344 atoms): 3 to 640 s each on 16 vCPUs (AMD EPYC).", "run in our DFT code that needed a larger machine, 6 runs (172 atoms): 409 to 497 s each on 32 vCPUs (AMD EPYC).", "HSE06 single point in our DFT code, 7 runs (172 to 173 atoms): 446 to 938 s each on 60 vCPUs (AMD EPYC, Intel Xeon).", "HSE06 single point in our DFT code, 7 runs (172 to 173 atoms): 292 to 400 s each on 32 vCPUs (AMD EPYC).", "HSE06 single point in our DFT code (2 atoms): 7 s on 16 vCPUs (AMD EPYC).", "r²SCAN band edges of a bulk crystal in our DFT code, 2 runs (2 atoms): 5 s each on 16 vCPUs (AMD EPYC).", "HSE06 band edges of a bulk crystal in our DFT code (2 atoms): 7 s on 16 vCPUs (AMD EPYC)."]}